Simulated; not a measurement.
{"formula": "Ca2Ni3PdSb4", "space_group": "P-4m2", "property": "band gap", "method": {"name": "HSE06, without phonons or spin–orbit coupling", "program": "dft", "known_error": "In our tests HSE06 closed several narrow gaps, of up to 0.3 eV, and an optical one of 0.75 eV. A zero can also be false where the real crystal has a lower symmetry."}, "structure": {"cell": {"a": 4.464, "c": 10.219}, "sites": [["Ca", "2g", 0, 0.5, 0.2417], ["Ni", "1a", 0, 0, 0], ["Ni", "2g", 0, 0.5, 0.6212], ["Pd", "1b", 0.5, 0.5, 0], ["Sb", "1c", 0.5, 0.5, 0.5], ["Sb", "1d", 0, 0, 0.5], ["Sb", "2g", 0, 0.5, 0.8639]], "relaxed_in": "r²SCAN", "starting_structure": "a calculated one from the Alexandria database"}, "values": {"band_gap_eV": 0.0, "band_gap_with_spin_orbit_eV": null}, "ground_state": {"method": "r²SCAN", "program": "dft", "energy_above_hull_meV_per_atom": 36, "band_gap_eV": 0.0, "band_gap_with_spin_orbit_eV": 0.0, "magnetic_order": "none"}, "notes_on_the_results": {"notes": ["HSE06 with spin–orbit coupling wasn't run, since so plain a metal would have no gap with it either."]}, "run_times": {"this_property": ["HSE06 single point with band energies (10 atoms, 72 k-points, bands at 4 k-points): 34 s on 16 vCPUs (AMD EPYC)."]}}